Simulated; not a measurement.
{"formula": "Y3BiSe2", "space_group": "P-3m1", "property": "optical response and colour of a metal", "method": {"name": "r²SCAN+rVV10", "program": "dft", "known_error": "In our tests on 21 metals, its reflectance near 633 nm missed the measured one by 4 percentage points in the median, but by 19 to 28 in copper, TiN and AuAl₂, and in an earlier test by 38 in VN."}, "notes": ["The spectrum is that of independent particles, without local fields or spin–orbit coupling. The free electrons' damping isn't calculated, but taken as 0.1 eV. The transitions between bands are smeared by 0.1 eV, and their lifetimes, which would smooth peaks and dips, are left out.", "A reflectance is a flat surface's at normal incidence, and the colour is that of its mirror reflection in daylight. They and ε are means over polarisations. The film is free-standing and has that mean ε, and the sunlight is AM1.5G. The sphere is far smaller than the wavelength, and a value for a range is a mean over photon energy. The dip is the lowest clear local minimum from 390 to 750 nm, and its place is only rough.", "The lowest plasmon is taken as the first energy at which ε₁ rises through zero with an ε₂ under 2, or under 5 if that zero is sharp. The strongest peak of energy loss can lie far higher. Over 8 eV ε₁ often grazes zero, so the plasmon can be many eV wide, and another zero could have counted. Its energy hasn't been tested against measurement."], "structure": {"cell": {"a": 4.205, "c": 10.174}, "sites": [["Y", "1a", 0, 0, 0], ["Y", "2d", "1/3", "2/3", 0.3136], ["Bi", "1b", 0, 0, 0.5], ["Se", "2d", "1/3", "2/3", 0.8429]], "relaxed_in": "r²SCAN+rVV10", "starting_structure": "a calculated one from the Open Quantum Materials Database"}, "values": {"unscreened_plasma_energy_of_free_electrons_eV": 3.58, "least_unscreened_plasma_energy_over_polarisations_eV": 2.84, "polarisation_of_plasmon_and_onset": "across c", "lowest_plasmon_eV": 15.4, "interband_onset_eV": null, "reflectance_percent": {"450 nm": 26, "550 nm": 29, "633 nm": 36, "650 nm": 38}, "permittivity_at_633_nm": {"ε1": 0.08, "ε2": 7.1}, "dip_in_reflectance": {"wavelength_nm": 480, "reflectance_percent": 25}, "interband_ε2": {"0.5 eV": 25, "0.75 eV": 35, "1 eV": 15, "1.25 eV": 8.6, "1.5 eV": 5.8, "2 eV": 6.7, "3 eV": 6.9, "5 eV": 6.7}, "colour_CIELAB": {"L*": 61, "a*": 6, "b*": 5, "C*": 8}, "sunlight_absorbed_by_an_opaque_piece_percent": 52, "daylight_through_a_10_nm_film_percent": 55, "width_of_hyperbolic_range_eV": 0.0, "absorption_of_a_small_sphere_in_water_um2_per_um3": {"400 to 700 nm": 21, "700 to 1350 nm": 14}, "mean_interband_ε2_from_800_to_2500_nm": 18}, "ground_state": {"method": "r²SCAN+rVV10", "program": "dft", "energy_above_hull_meV_per_atom": 22, "magnetic_order": "none"}, "notes_on_the_results": {"notes": ["The free electrons' plasma energy is 3.58 eV (3.9 across c and 2.8 along c). The plasmon is given for light polarised across c, where the crystal conducts best. That polarisation's ε₁ first rises through zero at 1.55 eV, but with an ε₂ of 4.8 that is too damped to count as a plasmon. With such a loss a zero counts only if its width is under a fifth of its energy, and this one's width is 0.35 eV. The lowest zero that is sharp, or has little loss, is the plasmon at 15.40 eV.", "Up to 8 eV, the mean ε₂ of the transitions between bands has local peaks of 8.1 at 1.8 eV and 8.7 at 5.7 eV. For light polarised across c, the ε₂ of the transitions between bands is already over 1 at 0.3 eV, the lowest energy that is looked at, so no onset is given. A clear window, in which it stays under 1 just above the plasmon, is looked for only where the plasmon lies under 5 eV.", "At 633 nm, by axis, ε is 0.51 + 7.5i across c and −0.78 + 6.3i along c.", "Between 0.5 and 5 eV, a small sphere of it in water absorbs with its most prominent peak at 1.46 eV, where its cross-section for each volume is 28 μm² per μm³ and ε is −2.8 + 4.5i for the polarisation that absorbs most. By 5 eV that cross-section has risen further, to 40. The sphere's plasmon needs ε₁ near −3.5 and a small ε₂.", "From 6.07 eV to 6.67 eV, ε₁ is negative for one polarisation and positive for another, and that is the widest of several such stretches. But to count as hyperbolic it has to be larger in size than ε₂ in both, and no such range is 0.05 eV wide. Within that stretch it comes nearest at 6.60 eV, where ε is −0.50 + 6.9i across c and 0.78 + 9.1i along c."]}, "run_times": {"this_property": ["r²SCAN+rVV10 single point with independent-particle optics (6 atoms, 500 k-points, 100 bands, k·p interpolation between the k-points): 75 s on 4 vCPUs (AMD EPYC)."]}}